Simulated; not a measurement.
{"formula": "Mg2Ti2Rh3", "space_group": "R-3m", "property": "relaxed structure and formation energy", "method": {"name": "r²SCAN", "program": "dft", "known_error": "On alloys and other crystals with few anions or none in our tests, it missed measured formation enthalpies by 0.05 eV per atom and volumes by 1.5% on average. Its competing phases and elements may have used any of our builds. Put on one zero, their energies agreed within 0.13 meV per atom in nine of ten, but about one magnetic run in fifty ended in another state."}, "notes": ["A learned potential took the relaxation's first steps, and DFT finished it. No distortion of lower symmetry was looked for, except any that an order of spins or orbitals brings, so the crystal may be unstable against one.", "The hull is built from a list of measured and predicted phases of these elements, in the same method. Most of those were relaxed by a learned potential and then loosely by DFT, which in a few left the potential's cell as it was.", "In our tests the cohesive energies of 22 transition metals missed by 0.4 eV per atom on average, and a compound carries its elements' errors in proportion.", "The states at the Fermi level are averaged over about 0.1 eV.", "A label such as Rh1 counts that element's sites, in the structure's order.", "The formation energy is relative to hcp Mg, ω-Ti (lower in r²SCAN than its usual form) and fcc Rh.", "Our list of phases has no other structure of this formula, so none was compared."], "values": {"formation_energy_eV_per_atom": -0.646, "energy_above_hull_meV_per_atom": 90, "cohesive_energy_eV_per_atom": 4.8, "band_gap_eV": 0.0, "states_at_fermi_level_per_eV_per_atom": 0.59, "unenhanced_sommerfeld_coefficient_mJ_per_K2_per_mol_of_atoms": 1.4, "density_g_per_cm3": 6.47, "volume_Å3_per_atom": 16.61, "magnetic_order": "none", "dimensions_of_bonding": 3, "is_polar": false, "nearest_neighbours_Å": {"Ti–Rh": 2.51, "Mg–Rh": 2.76}, "neighbours": {"Mg": "5 Rh (1 at 2.76, 1 at 2.79 and 3 at 2.80 Å), 3 Mg at 2.96 Å and 3 Ti at 3.07 Å", "Ti": "7 Rh (1 at 2.51, 3 at 2.57 and 3 at 2.70 Å), 3 Mg at 3.07 Å and 3 Ti at 3.20 Å", "Rh1": "6 Ti at 2.70 Å, 2 Mg at 2.76 Å and 6 Rh at 2.94 Å", "Rh2": "4 Ti (1 at 2.51 and 3 at 2.57 Å), 4 Mg (1 at 2.79 and 3 at 2.80 Å) and 3 Rh at 2.94 Å"}, "lowest_mixture_of_other_formulas": [{"formula": "MgTiRh2", "space_group": "P4/mmm", "share_of_atoms": 0.571, "formation_energy_eV_per_atom": -0.838, "structure_is_from": "OQMD"}, {"formula": "MgTiRh", "space_group": "P4/nmm", "share_of_atoms": 0.429, "formation_energy_eV_per_atom": -0.601, "structure_is_from": "OQMD"}], "energy_above_that_mixture_meV_per_atom": 90}, "structure": {"cell": {"a": 4.358, "c": 21.211}, "sites": [["Mg", "6c", 0, 0, 0.1301], ["Ti", "6c", 0, 0, 0.3801], ["Rh", "3a", 0, 0, 0], ["Rh", "6c", 0, 0, 0.2617]], "relaxed_in": "r²SCAN", "before_relaxation": {"source": "a calculated one from the Alexandria database", "space_group": "R-3m", "cell": {"a": 4.386, "c": 21.302}, "sites": [["Mg", "6c", 0, 0, 0.1302], ["Ti", "6c", 0, 0, 0.3804], ["Rh", "3a", 0, 0, 0], ["Rh", "6c", 0, 0, 0.2612]]}}, "notes_on_the_results": {"notes": ["No lower state came from starting with parallel or opposed spins."]}, "run_times": {"relaxation_and_ground_state": ["The learned potential PET-MAD, first guess at the structure, which DFT may not use (7 atoms): 15 s on 4 vCPUs (AMD EPYC).", "r²SCAN single point, 9 runs: from 11 s (7 atoms, 256 k-points, light settings) to 38 s (14 atoms, 128 k-points, spin-polarised, light settings) on 4 vCPUs (Intel Xeon), summing to 3.3 min.", "r²SCAN single point, 2 runs (14 atoms, 128 k-points, spin-polarised, light settings): 16 to 25 s each on 16 vCPUs (Intel Xeon).", "r²SCAN relaxation (7 atoms, 392 k-points, 5 steps): 25 s on 4 vCPUs (Intel Xeon).", "r²SCAN single point with band energies (7 atoms, 500 k-points, bands at 213 k-points): 27 s on 4 vCPUs (Intel Xeon).", "Together these used 29 vCPU-minutes."]}}